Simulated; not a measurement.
{"material": "PbZr₀.₂₅Ge₀.₇₅O₃/SrZr₀.₅Ge₀.₅O₃ on YInO₃(001)", "family": "junctions of perovskite oxides", "design": {"substrate": "YInO3", "face": "001", "first": "PbZr0.25Ge0.75O3", "second": "SrZr0.5Ge0.5O3"}, "junction": "PbZr₀.₂₅Ge₀.₇₅O₃/SrZr₀.₅Ge₀.₅O₃ on YInO₃(001)", "structure": "perovskite", "substrate": "YInO₃", "face": "(001)", "method": {"program": "dft", "version": "0.2.0 for most permittivities and relaxations of superlattices", "settings": "PAW at 520 eV. Each layer is relaxed in r²SCAN as a strained bulk crystal. Its band edges are those of a dielectric-dependent hybrid, which is PBE0 with its share of exact exchange set once to the inverse of the layer's electronic permittivity in r²SCAN. r²SCAN adds the shifts from a finer k-mesh and from spin–orbit coupling. The potentials at the atoms of an r²SCAN superlattice line up the two layers, whose middles are held while the interfaces relax, and the barriers are the mean of its two interfaces'."}, "check_against_measurements": {"summary": "The barrier for holes was compared with five measured junctions (Schafranek et al., 2011; Treske et al., 2015; Baniecki et al., 2017; Kim et al., 2019; Hoffmann et al., 2026), which are too few for a verdict. Two of the five are photoemission values that their authors think 0.3 and 0.4 eV too small, and two more junctions were left out since laboratories disagree. Its mean error was 0.58 eV in a value, more than the measured values' mean size of 0.34 eV, and 0.43 eV in a change between two junctions, which beats predicting no change (0.73 eV) only through one of the five. Two barriers calculated as 1.1 eV were measured as 0.16 and 0.30 eV, and one calculated as −0.54 eV as 0.15 eV. HSE06, which hadn't been chosen beforehand, did better on the same five, with 0.37 eV in a value and 0.16 eV in a change. The barrier for electrons did worse than predicting no change, with a mean error of 1.2 eV on six junctions, whose values were derived from valence offsets and gaps, or from tunnelling fits that their authors call underestimates (Kim et al., 2017 and 2019; Cho et al., 2021). Alloys and the gaps are unchecked.", "properties": {"barrier for holes": {"bar": "missed, with too few cases, an error in a change of 0.43 eV, against a bar of 0.35 and 0.73 for predicting no change, and an error in a value of 0.58 eV, against a bar of 0.17", "least_change_taken_as_resolved": "0.75 eV"}}, "failed": {"barrier for electrons": "an error in a change of 0.83 eV, against a bar of 0.13 and 0.27 for predicting no change"}}, "warnings": "An alloy is one small ordered cell, the interfaces are undoped, and the atoms don't vibrate. Whether a layer could be grown, or would relax its strain, separate or take another structure, is untested. Each bulk layer keeps a centre of inversion, so a ferroelectric is calculated unpolarised. The superlattice's free planes can polarise. In five junctions with a titanate, barring their moves in the plane changed the r²SCAN line-up by up to 0.05 eV. Relaxed in the DFT code's r²SCAN, eleven alloys' lattice constants lay from 0.1% below to 0.8% above the interpolated ones, so an alloy's strains can be out by that much. Two B cations in equal amounts are in rock-salt order, whose gap may be far from a random alloy's. The layers share an AO plane at one interface and a BO₂ plane at the other, and the barriers are the mean of the two. Those planes leave no charge even where the cations' valences differ, so any electron gas is left out.", "definitions": "The barrier for electrons is the second layer's conduction edge less the first's, and that for holes is the first's valence edge less the second's. Of the four methods, the last is the result, and the only one that the check against measurements speaks of. The substrate only sets the lattice in the plane. Strain is positive under tension, against a lattice that in an alloy is interpolated linearly between calculated ones.", "barriers_from_the_first_layer_into_the_second_eV": {"r²SCAN": {"electrons": 2.047, "holes": 0.436}, "HSE06": {"electrons": 2.137, "holes": 0.704}, "dielectric-dependent hybrid": {"electrons": 2.405, "holes": 1.075}, "that hybrid with spin–orbit coupling": {"electrons": 2.48, "holes": 1.063}}, "calculated_alignment": "straddling (type I)", "layers": [{"material": "PbZr₀.₂₅Ge₀.₇₅O₃", "is_an_ordered_model_of_an_alloy": true, "strains_along_the_cell_vectors_in_the_plane_percent": [2.55, 2.55], "principal_strains_in_the_plane_percent": [2.55, 2.55], "strain_along_the_growth_percent": -1.59, "mean_bonds_A": {"Zr–O": 2.094, "Ge–O": 1.945}, "mean_B_O_B_angles_degrees": {"in the plane": 176.4, "across the plane": 172.8}, "electronic_permittivity_r2scan": 5.95, "share_of_exact_exchange": 0.168, "orbitals_of_the_edges_r2scan": {"valence": {"O 2s": 0.007, "O 2p": 0.69, "Ge 4p": 0.014, "Pb 6s": 0.281, "Pb 6p": 0.006}, "conduction": {"O 2s": 0.122, "O 2p": 0.233, "Zr 5s": 0.023, "Zr 4d": 0.007, "Ge 4s": 0.54, "Pb 6s": 0.011, "Pb 6p": 0.057}}, "gap_eV": {"r²SCAN": 2.251, "HSE06": 2.993, "dielectric-dependent hybrid": 3.037, "that hybrid with spin–orbit coupling": 2.972}, "structure_before_relaxing_A": {"symbols": ["O", "O", "O", "O", "O", "O", "O", "O", "O", "O", "O", "O", "Zr", "Ge", "Ge", "Ge", "Pb", "Pb", "Pb", "Pb"], "cell": [[5.676, 0.0, 0.0], [0.0, 5.676, 0.0], [0.0, 0.0, 7.709753]], "positions": [[1.2771, 1.5609, -0.19276], [4.1151, 1.2771, 0.19276], [1.5609, 4.3989, -0.19276], [4.3989, 4.1151, 0.19276], [0.283776, 0.0, 1.927438], [2.554224, 2.838, 1.927438], [1.2771, 1.5609, 4.047637], [4.1151, 1.2771, 3.662116], [1.5609, 4.3989, 4.047637], [4.3989, 4.1151, 3.662116], [-0.283776, 0.0, 5.782315], [3.121776, 2.838, 5.782315], [0.0, 0.0, 0.0], [2.838, 2.838, 0.0], [0.0, 0.0, 3.854877], [2.838, 2.838, 3.854877], [2.838, 0.0, 1.927438], [0.0, 2.838, 1.927438], [2.838, 0.0, 5.782315], [0.0, 2.838, 5.782315]]}, "structure_after_relaxing_A": {"symbols": ["O", "O", "O", "O", "O", "O", "O", "O", "O", "O", "O", "O", "Zr", "Ge", "Ge", "Ge", "Pb", "Pb", "Pb", "Pb"], "cell": [[5.676, 0.0, 0.0], [0.0, 5.676, 0.0], [-0.013402, -0.00878, 7.702594]], "positions": [[1.480031, 1.485925, 7.612231], [4.181114, 1.492994, 0.021603], [1.481484, 4.174225, 7.680991], [4.182568, 4.181295, 0.090363], [0.065571, 0.041776, 2.052128], [2.70752, 2.738293, 1.994275], [1.416284, 1.413992, 3.962733], [4.251763, 1.418876, 3.825069], [1.410835, 4.248344, 3.877525], [4.246314, 4.253228, 3.73986], [5.597027, -0.050556, 5.650465], [2.955078, 2.928927, 5.708318], [0.0, -0.0, -0.0], [2.838, 2.838, -0.0], [-0.006701, -0.00439, 3.851297], [2.831299, 2.83361, 3.851297], [2.860415, 0.062057, 2.014542], [0.047032, 2.856793, 2.015498], [2.802183, -0.070837, 5.688052], [-0.060434, 2.810426, 5.687096]]}}, {"material": "SrZr₀.₅Ge₀.₅O₃", "is_an_ordered_model_of_an_alloy": true, "strains_along_the_cell_vectors_in_the_plane_percent": [1.45, 1.45], "principal_strains_in_the_plane_percent": [1.45, 1.45], "strain_along_the_growth_percent": -0.92, "mean_bonds_A": {"Zr–O": 2.086, "Ge–O": 1.911}, "mean_B_O_B_angles_degrees": {"in the plane": 171.7, "across the plane": 167.8}, "electronic_permittivity_r2scan": 4.12, "share_of_exact_exchange": 0.243, "orbitals_of_the_edges_r2scan": {"valence": {"O 2p": 0.998}, "conduction": {"O 2s": 0.154, "O 2p": 0.114, "Zr 5s": 0.017, "Zr 4d": 0.413, "Ge 4s": 0.3}}, "gap_eV": {"r²SCAN": 4.734, "HSE06": 5.833, "dielectric-dependent hybrid": 6.518, "that hybrid with spin–orbit coupling": 6.516}, "structure_before_relaxing_A": {"symbols": ["O", "O", "O", "O", "O", "O", "O", "O", "O", "O", "O", "O", "Zr", "Ge", "Ge", "Zr", "Sr", "Sr", "Sr", "Sr"], "cell": [[5.676, 0.0, 0.0], [0.0, 5.676, 0.0], [0.0, 0.0, 7.845051]], "positions": [[1.2771, 1.5609, -0.196115], [4.1151, 1.2771, 0.196115], [1.5609, 4.3989, -0.196115], [4.3989, 4.1151, 0.196115], [0.283817, 0.0, 1.961263], [2.554183, 2.838, 1.961263], [1.2771, 1.5609, 4.11864], [4.1151, 1.2771, 3.726411], [1.5609, 4.3989, 4.11864], [4.3989, 4.1151, 3.726411], [-0.283817, 0.0, 5.883788], [3.121817, 2.838, 5.883788], [0.0, 0.0, 0.0], [2.838, 2.838, 0.0], [0.0, 0.0, 3.922526], [2.838, 2.838, 3.922526], [2.838, 0.0, 1.961263], [0.0, 2.838, 1.961263], [2.838, 0.0, 5.883788], [0.0, 2.838, 5.883788]]}, "structure_after_relaxing_A": {"symbols": ["O", "O", "O", "O", "O", "O", "O", "O", "O", "O", "O", "O", "Zr", "Ge", "Ge", "Zr", "Sr", "Sr", "Sr", "Sr"], "cell": [[5.676, 0.0, 0.0], [0.0, 5.676, 0.0], [0.003259, 0.0, 7.840399]], "positions": [[1.482556, 1.478692, 7.694721], [4.194498, 1.476409, 0.145657], [1.484761, 4.199591, 7.694742], [4.196703, 4.197308, 0.145679], [0.209809, 0.000211, 2.054252], [2.629821, 2.838211, 1.865948], [1.358127, 1.361591, 4.065857], [4.318926, 1.359308, 3.774521], [1.360333, 4.316692, 4.065878], [4.321132, 4.314409, 3.774542], [5.46945, -0.000211, 5.786147], [3.049439, 2.837789, 5.974451], [0.0, -0.0, 0.0], [2.838, 2.838, 0.0], [0.00163, -0.0, 3.9202], [2.83963, 2.838, 3.9202], [2.840612, -0.000592, 1.958755], [-0.000982, 2.837408, 1.961445], [2.838648, 0.000592, 5.881644], [0.004241, 2.838592, 5.878954]]}}], "superlattice": {"thicknesses_A": {"PbZr₀.₂₅Ge₀.₇₅O₃": 21.2, "SrZr₀.₅Ge₀.₅O₃": 25.5}, "atoms_held": [1, 3, 6, 8, 11, 14, 17, 20, 23, 26, 29, 31, 34, 36, 39, 42, 45, 48, 51, 53, 56, 59, 63, 66, 70, 73, 76, 79, 82, 85, 89, 92, 95, 98, 102, 105, 108, 111, 115, 118], "structure_before_relaxing_A": {"symbols": ["O", "O", "O", "O", "O", "O", "O", "O", "O", "O", "O", "O", "O", "O", "O", "O", "O", "O", "O", "O", "O", "O", "O", "O", "O", "O", "O", "O", "O", "O", "O", "O", "O", "Zr", "Zr", "Zr", "Ge", "Ge", "Ge", "Ge", "Ge", "Ge", "Ge", "Ge", "Pb", "Pb", "Pb", "Pb", "Pb", "Pb", "Pb", "Pb", "Pb", "Pb", "Pb", "O", "O", "O", "O", "O", "O", "O", "O", "O", "O", "O", "O", "O", "O", "O", "O", "O", "O", "O", "O", "O", "O", "O", "O", "O", "O", "O", "O", "O", "O", "O", "O", "O", "O", "O", "O", "O", "O", "O", "Zr", "Zr", "Zr", "Ge", "Ge", "Ge", "Ge", "Ge", "Ge", "Ge", "Zr", "Zr", "Zr", "Sr", "Sr", "Sr", "Sr", "Sr", "Sr", "Sr", "Sr", "Sr", "Sr", "Sr", "Sr", "Sr"], "cell": [[5.676, 0.0, 0.0], [0.0, 5.676, 0.0], [-0.026264, -0.024145, 46.66343]], "positions": [[1.467169, 1.47056, 46.573067], [1.480031, 1.485925, 7.612231], [1.466629, 1.477145, 15.314825], [4.167712, 1.484214, 7.724197], [4.15431, 1.475434, 15.426791], [1.468622, 4.15886, 46.641827], [1.481484, 4.174225, 7.680991], [1.468082, 4.165445, 15.383585], [4.169166, 4.172515, 7.792957], [4.155764, 4.163735, 15.495551], [0.065571, 0.041776, 2.052128], [0.052169, 0.032996, 9.754722], [0.038767, 0.024216, 17.457316], [2.70752, 2.738293, 1.994275], [2.694118, 2.729513, 9.696869], [2.680716, 2.720733, 17.399463], [1.416284, 1.413992, 3.962733], [1.402882, 1.405212, 11.665327], [1.38948, 1.396432, 19.367921], [4.251763, 1.418876, 3.825069], [4.238361, 1.410096, 11.527663], [4.224959, 1.401316, 19.230257], [1.410835, 4.248344, 3.877525], [1.397433, 4.239564, 11.580119], [1.384031, 4.230784, 19.282713], [4.246314, 4.253228, 3.73986], [4.232912, 4.244448, 11.442454], [4.21951, 4.235668, 19.145048], [5.597027, 5.625444, 5.650465], [5.583625, 5.616664, 13.353059], [2.955078, 2.928927, 5.708318], [2.941676, 2.920147, 13.410912], [2.928274, 2.911367, 21.113506], [-0.0, 0.0, 0.0], [5.662598, 5.66722, 7.702594], [5.649196, 5.65844, 15.405188], [2.824598, 2.82922, 7.702594], [2.811196, 2.82044, 15.405188], [5.669299, 5.67161, 3.851297], [5.655897, 5.66283, 11.553891], [5.642495, 5.65405, 19.256485], [2.831299, 2.83361, 3.851297], [2.817897, 2.82483, 11.553891], [2.804495, 2.81605, 19.256485], [2.860415, 0.062057, 2.014542], [2.847013, 0.053277, 9.717136], [2.833611, 0.044497, 17.41973], [0.047032, 2.856793, 2.015498], [0.03363, 2.848013, 9.718092], [0.020228, 2.839233, 17.420686], [2.802183, 5.605163, 5.688052], [2.788781, 5.596383, 13.390646], [5.615566, 2.810426, 5.687096], [5.602164, 2.801646, 13.38969], [5.588762, 2.792866, 21.092284], [1.443256, 1.454547, 22.996555], [1.446515, 1.454547, 30.836954], [1.449774, 1.454547, 38.677353], [4.158457, 1.452264, 23.28789], [4.161716, 1.452264, 31.128289], [4.164975, 1.452264, 38.968688], [4.194498, 1.476409, 0.145657], [1.445461, 4.175446, 22.996576], [1.44872, 4.175446, 30.836975], [1.451979, 4.175446, 38.677374], [4.160662, 4.173163, 23.287912], [4.163921, 4.173163, 31.128311], [4.16718, 4.173163, 38.96871], [4.196703, 4.197308, 0.145679], [0.173768, 5.652066, 25.196485], [0.177027, 5.652066, 33.036884], [0.180286, 5.652066, 40.877283], [2.59378, 2.814066, 25.008181], [2.597039, 2.814066, 32.84858], [2.600298, 2.814066, 40.688979], [1.322086, 1.337446, 27.20809], [1.325345, 1.337446, 35.048489], [1.328604, 1.337446, 42.888888], [4.282885, 1.335163, 26.916754], [4.286144, 1.335163, 34.757153], [4.289403, 1.335163, 42.597552], [1.324292, 4.292547, 27.208111], [1.327551, 4.292547, 35.04851], [1.33081, 4.292547, 42.888909], [4.285091, 4.290264, 26.916775], [4.28835, 4.290264, 34.757174], [4.291609, 4.290264, 42.597573], [5.43015, 5.651644, 21.087981], [5.433409, 5.651644, 28.92838], [5.436668, 5.651644, 36.768779], [5.439927, 5.651644, 44.609178], [3.013398, 2.813644, 29.116684], [3.016657, 2.813644, 36.957083], [3.019916, 2.813644, 44.797482], [5.639959, 5.651855, 23.142233], [5.643218, 5.651855, 30.982632], [5.646477, 5.651855, 38.823031], [2.801959, 2.813855, 23.142233], [2.805218, 2.813855, 30.982632], [2.808477, 2.813855, 38.823031], [2.838, 2.838, -0.0], [5.641589, 5.651855, 27.062433], [5.644848, 5.651855, 34.902832], [5.648107, 5.651855, 42.743231], [2.803589, 2.813855, 27.062433], [2.806848, 2.813855, 34.902832], [2.810107, 2.813855, 42.743231], [2.804571, 5.651263, 25.100988], [2.80783, 5.651263, 32.941387], [2.811089, 5.651263, 40.781786], [5.638977, 2.813263, 25.103678], [5.642236, 2.813263, 32.944077], [5.645495, 2.813263, 40.784476], [2.799348, 5.652447, 21.183478], [2.802607, 5.652447, 29.023877], [2.805866, 5.652447, 36.864276], [2.809125, 5.652447, 44.704675], [5.6442, 2.814447, 29.021187], [5.647459, 2.814447, 36.861586], [5.650718, 2.814447, 44.701985]]}, "structure_after_relaxing_A": {"symbols": ["O", "O", "O", "O", "O", "O", "O", "O", "O", "O", "O", "O", "O", "O", "O", "O", "O", "O", "O", "O", "O", "O", "O", "O", "O", "O", "O", "O", "O", "O", "O", "O", "O", "Zr", "Zr", "Zr", "Ge", "Ge", "Ge", "Ge", "Ge", "Ge", "Ge", "Ge", "Pb", "Pb", "Pb", "Pb", "Pb", "Pb", "Pb", "Pb", "Pb", "Pb", "Pb", "O", "O", "O", "O", "O", "O", "O", "O", "O", "O", "O", "O", "O", "O", "O", "O", "O", "O", "O", "O", "O", "O", "O", "O", "O", "O", "O", "O", "O", "O", "O", "O", "O", "O", "O", "O", "O", "O", "O", "Zr", "Zr", "Zr", "Ge", "Ge", "Ge", "Ge", "Ge", "Ge", "Ge", "Zr", "Zr", "Zr", "Sr", "Sr", "Sr", "Sr", "Sr", "Sr", "Sr", "Sr", "Sr", "Sr", "Sr", "Sr", "Sr"], "cell": [[5.676, 0.0, 0.0], [0.0, 5.676, 0.0], [-0.026264, -0.024145, 46.66343]], "positions": [[1.458035, 1.45549, 46.485862], [1.480031, 1.485925, 7.612231], [1.436427, 1.518475, 15.370643], [4.167712, 1.484214, 7.724197], [4.129239, 1.471947, 15.446315], [1.478636, 4.159033, 46.486594], [1.481484, 4.174225, 7.680991], [1.465659, 4.175676, 15.358592], [4.169166, 4.172515, 7.792957], [4.157117, 4.172995, 15.436374], [0.095983, -0.107298, 2.051183], [0.052169, 0.032996, 9.754722], [-0.078571, 0.004475, 17.476768], [2.766947, 2.683731, 1.969307], [2.694118, 2.729513, 9.696869], [2.645476, 2.786379, 17.415929], [1.548822, 1.373612, 3.926437], [1.402882, 1.405212, 11.665327], [1.249967, 1.25758, 19.360057], [4.381121, 1.251101, 3.786193], [4.238361, 1.410096, 11.527663], [4.064769, 1.53672, 19.257238], [1.279141, 4.203404, 3.916186], [1.397433, 4.239564, 11.580119], [1.354845, 4.133489, 19.308352], [4.120863, 4.054697, 3.77484], [4.232912, 4.244448, 11.442454], [4.15426, 4.410312, 19.235598], [5.620584, 5.572733, 5.639599], [5.583625, 5.616664, 13.353059], [2.939884, 2.726308, 5.70678], [2.941676, 2.920147, 13.410912], [2.735764, 2.904428, 21.141892], [0.051608, 0.004011, -0.020167], [5.662598, 5.66722, 7.702594], [5.657289, 5.616246, 15.416747], [2.824598, 2.82922, 7.702594], [2.831721, 2.851237, 15.38689], [5.822541, 5.821502, 3.844546], [5.655897, 5.66283, 11.553891], [5.770859, 5.514126, 19.285776], [2.636038, 3.009119, 3.841314], [2.817897, 2.82483, 11.553891], [3.005287, 3.001513, 19.272983], [2.96808, 0.244637, 2.002214], [2.847013, 0.053277, 9.717136], [2.971511, 0.251534, 17.449955], [-0.280519, 2.987694, 2.00896], [0.03363, 2.848013, 9.718092], [0.229022, 2.719012, 17.408813], [2.87973, 5.926485, 5.7308], [2.788781, 5.596383, 13.390646], [5.444904, 2.986668, 5.669981], [5.602164, 2.801646, 13.38969], [5.909018, 2.677677, 21.097939], [1.440072, 1.461904, 23.000842], [1.446515, 1.454547, 30.836954], [1.450354, 1.453119, 38.672474], [4.116371, 1.429346, 23.169521], [4.161716, 1.452264, 31.128289], [4.166172, 1.44878, 38.961254], [4.157718, 1.425583, 0.059935], [1.469477, 4.191624, 23.128748], [1.44872, 4.175446, 30.836975], [1.454507, 4.174191, 38.675798], [4.13767, 4.169258, 23.280757], [4.163921, 4.173163, 31.128311], [4.170386, 4.169748, 38.964081], [4.225058, 4.134029, 0.08068], [0.115965, 5.71295, 25.181834], [0.177027, 5.652066, 33.036884], [0.178104, 5.651185, 40.868804], [2.653598, 2.737948, 25.005922], [2.597039, 2.814066, 32.84858], [2.607892, 2.806391, 40.679073], [1.315571, 1.338194, 27.206064], [1.325345, 1.337446, 35.048489], [1.338114, 1.324041, 42.873201], [4.278493, 1.329346, 26.963238], [4.286144, 1.335163, 34.757153], [4.300794, 1.330587, 42.602385], [1.324543, 4.296846, 27.145736], [1.327551, 4.292547, 35.04851], [1.330746, 4.282231, 42.86405], [4.287168, 4.286589, 26.904012], [4.28835, 4.290264, 34.757174], [4.294249, 4.290025, 42.595187], [5.51901, 5.601568, 21.08261], [5.450673, 5.620573, 28.926996], [5.436668, 5.651644, 36.768779], [5.469585, 5.633778, 44.607741], [3.002404, 2.827954, 29.114486], [3.016657, 2.813644, 36.957083], [3.004622, 2.807041, 44.770085], [5.640187, 5.610107, 23.137639], [5.643218, 5.651855, 30.982632], [5.647681, 5.650201, 38.818849], [2.816864, 2.822737, 23.133932], [2.805218, 2.813855, 30.982632], [2.810654, 2.811187, 38.818213], [2.818837, 2.846271, -0.035058], [5.634032, 5.652574, 27.059484], [5.644848, 5.651855, 34.902832], [5.658679, 5.646066, 42.731749], [2.808308, 2.808865, 27.056177], [2.806848, 2.813855, 34.902832], [2.810528, 2.808297, 42.730659], [2.794767, 5.655335, 25.093787], [2.80783, 5.651263, 32.941387], [2.81423, 5.647098, 40.776449], [5.645231, 2.784877, 25.07988], [5.642236, 2.813263, 32.944077], [5.64896, 2.810542, 40.778276], [2.877518, 5.758459, 21.144437], [2.800786, 5.650846, 29.019341], [2.805866, 5.652447, 36.864276], [2.84211, 5.650905, 44.694818], [5.644303, 2.819798, 29.015326], [5.647459, 2.814447, 36.861586], [5.644118, 2.817123, 44.694962]]}}, "run_times": ["r²SCAN relaxation of a strained layer in the DFT code, 4 runs (20 atoms): 49 to 87 s each on 16 vCPUs (Intel Xeon).", "r²SCAN bands and permittivity of a strained layer in the DFT code, 2 runs (20 atoms): 126 to 248 s each on 16 vCPUs (Intel Xeon).", "r²SCAN, HSE06, dielectric-dependent hybrid and spin–orbit levels of a strained layer in the DFT code, 2 runs (20 atoms): 138 to 228 s each on 16 vCPUs (Intel Xeon).", "r²SCAN relaxation of the superlattice (120 atoms): 614 s on 16 vCPUs (Intel Xeon)."]}